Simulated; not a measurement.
{"formula": "PrBi2O4I", "space_group": "P4/mmm", "property": "effective masses", "method": {"name": "r²SCAN without spin–orbit coupling or phonons, as the bare bands' conductivity masses, averaged over each edge's carriers at 300 K", "program": "Our DFT code and BoltzTraP2 26.3.1", "known_error": "Without spin–orbit coupling, masses in compounds of Tl, Pb, Bi, Po or At can be far off, and in our tests on two lead chalcogenides were about four times the measured ones or more."}, "notes": ["A carrier's mass is the harmonic mean over directions.", "The distance to the next band is the least at one k-point, among the states within 0.1 eV of the edge.", "Spin–orbit coupling on its heavy atoms can change the masses markedly.", "Real 4f levels, which are left out, can lie within the gap, and then take the place of a band edge.", "Values are capped at 50 mₑ. A heavier mass is only rough, and the interpolation's noise can make it far too light.", "The remaining notes are on the crystal's structure and ground state.", "Pr is calculated as trivalent, with its 4f electrons held in the core, so their moment and levels are left out. Its PAW file is pslibrary's, regenerated with an added f projector that was set by agreement with VASP.", "Pr's filled 4f level can really lie above the anions' bands, and narrow the gap greatly.", "The gap in r²SCAN is typically 20 to 30% too narrow, by our tests.", "With spin–orbit coupling a gap in r²SCAN is usually too narrow, so it needn't be nearer the real one than the gap without.", "The ground state's values with spin–orbit coupling are our DFT code's without it, plus the changes that VASP finds in r²SCAN, since our DFT code can't add it with our PAW files that hold 4f electrons in the core."], "caution": "The crystal's structure or ground state is in some doubt; see the notes after the results.", "structure": {"cell": {"a": 3.993, "c": 9.766}, "sites": [["Pr", "1a", 0, 0, 0], ["Bi", "2h", 0.5, 0.5, 0.2598], ["O", "4i", 0, 0.5, 0.1519], ["I", "1b", 0, 0, 0.5]], "relaxed_in": "r²SCAN", "starting_structure": "a measured one from the Crystallography Open Database"}, "values": {"electron_mass_mₑ": 0.25, "electron_masses_by_direction_mₑ": {"in the ab plane": 0.19, "along c": 0.58}, "electron_density_of_states_mass_mₑ": 0.27, "effective_density_of_conduction_states_at_300_K_per_cm3": 3.5e+18, "conduction_bottom_at": "Γ", "distance_to_the_next_conduction_band_eV": 1.63, "hole_mass_mₑ": 0.87, "hole_masses_by_direction_mₑ": {"in the ab plane": 0.58, "along c": "over 50"}, "hole_density_of_states_mass_mₑ": 3.3, "effective_density_of_valence_states_at_300_K_per_cm3": 1.5e+20, "valence_top_at": "X", "distance_to_the_next_valence_band_eV": 0.17}, "ground_state": {"method": "r²SCAN", "program": "our DFT code", "energy_above_hull_meV_per_atom": 0, "magnetic_order_without_4f_moments": "none"}, "notes_on_the_results": {"notes": ["Holes, whose edge lies at X: 0.58 mₑ in the ab plane and over 130 along c, with a harmonic mean of 0.87. Their density-of-states mass, with all bands and valleys, is 3.34 mₑ. At the edge's own wavevector, the next band lies 0.44 eV lower. Among the states within 0.1 eV of the edge, that vertical distance falls to about 0.17 eV.", "The remaining notes are on the crystal's structure and ground state.", "The ground state's band edges weren't searched for again with spin–orbit coupling, so its gap with that may be too wide."]}, "run_times": {"this_property": ["Our DFT code, r²SCAN single point with band energies, 2 runs (8 atoms, 64 k-points): 10 s (bands at 50 k-points) and 17 s (bands at 182 k-points) on 4 vCPUs (AMD EPYC).", "Our DFT code, r²SCAN single point with band energies, 4 runs (8 atoms, 64 k-points): from 6 s (bands at 255 k-points) to 12 s (bands at 320 k-points) on 16 vCPUs (AMD EPYC), summing to 34 s.", "BoltzTraP2, band interpolation and Boltzmann transport (8 atoms, 3 bands, 694 irreducible k-points): 34 s on 4 vCPUs (AMD EPYC).", "Together these used 13 vCPU-minutes."]}}